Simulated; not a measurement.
{"formula": "La2Pt4BiSb3", "space_group": "P-4m2", "property": "plasma frequency and Fermi velocity", "method": {"name": "r²SCAN", "program": "The DFT code and BoltzTraP2 26.3.1", "known_error": "In our tests on 28 metals, its plasma frequencies missed the measured ones by 13% in the median and were mostly too high, most of all in the magnets Fe and FeSn, at 1.7 and 2.6 times the measured."}, "notes": ["BoltzTraP2 interpolated the bands from 228 irreducible k-points. The sums over the Fermi surface are at 300 K, without spin–orbit coupling. The plasma frequency is Drude's, unscreened. All electrons are taken to have one mean free path λ, which isn't calculated. Correlations that make electrons heavier are left out."], "values": {"plasma_frequency_eV": 3.61, "rms_fermi_velocity_1e5_m_per_s": 5.92, "resistivity_times_mean_free_path_1e-16_ohm_m2": 24.3, "lowest_plasma_frequency_eV": 2.42, "highest_plasma_frequency_eV": 4.07, "resistivity_times_mean_free_path_along_best_axis_1e-16_ohm_m2": 19.4, "resistivity_times_mean_free_path_along_worst_axis_1e-16_ohm_m2": 49.5}, "structure": {"cell": {"a": 4.725, "c": 10.538}, "sites": [["La", "2g", 0, 0.5, 0.2309], ["Pt", "1a", 0, 0, 0], ["Pt", "1b", 0.5, 0.5, 0], ["Pt", "2g", 0, 0.5, 0.6311], ["Bi", "1c", 0.5, 0.5, 0.5], ["Sb", "1d", 0, 0, 0.5], ["Sb", "2g", 0, 0.5, 0.8761]], "relaxed_in": "r²SCAN", "starting_structure": "a calculated one from the Alexandria database"}, "ground_state": {"method": "r²SCAN", "program": "dft", "energy_above_hull_meV_per_atom": 50, "magnetic_order": "none"}, "notes_on_the_results": {"notes": ["The plasma frequency is 4.07 eV in the ab plane and 2.42 along c, with a root mean square of 3.61. On their own k-mesh, these sums have 0.33 states per eV and atom at the Fermi level.", "The resistivity times λ is 19.4 × 10⁻¹⁶ Ω m² in the ab plane and 49.5 along c, with a harmonic mean of 24.3."]}, "run_times": {"this_property": ["r²SCAN single point with band energies (10 atoms, 196 k-points, bands at 40 k-points): 32 s on 4 vCPUs (AMD EPYC).", "r²SCAN single point with band energies, 4 runs (10 atoms, 196 k-points): from 17 s (bands at 105 k-points) to 42 s (bands at 320 k-points) on 16 vCPUs (AMD EPYC), summing to 1.9 min.", "BoltzTraP2, band interpolation and Boltzmann transport, 3 runs (10 atoms, 5 bands): from 6 s (105 irreducible k-points) to 8 s (228 irreducible k-points) on 4 vCPUs (AMD EPYC), summing to 21 s.", "Together these used 34 vCPU-minutes."]}}